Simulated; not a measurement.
{"formula": "MnPdTeO6", "space_group": "P-31c", "property": "refractive index and optical absorption", "method": {"name": "r²SCAN+U by independent particles, moved to HSE06's gap, without excitons, local fields, phonons or spin–orbit coupling", "program": "dft", "known_error": "We have no test on magnets, and in our tests on 54 other crystals with direct gaps over 1.2 eV, it missed the refractive index measured below the gap by 3% on average."}, "notes": ["In a magnet one shift for all transitions is crude, and those within an ion's own shell, which colour many such crystals, are missing. If p, d or f levels of Te form a band edge, spin–orbit coupling mixes them, which can brighten a weak or forbidden transition, though not one that parity forbids.", "The onsets share the error of HSE06's gap. In our tests on 44 magnetic insulators of 3d metals, HSE06 missed the measured gap, mostly an edge of absorption, by 0.7 eV on average, and was usually too wide.", "The remaining notes are on the crystal's structure and ground state.", "In our tests on oxides of divalent Mn or Ni, the gap in r²SCAN with a U was mostly too narrow, by up to 1.8 eV.", "r²SCAN+U can choose the wrong magnetic order, or give one to a crystal that really has none."], "caution": "Some of these results are doubtful; see the notes after them.", "structure": {"cell": {"a": 5.121, "c": 9.242}, "sites": [["Mn", "2b", 0, 0, 0], ["Pd", "2c", "1/3", "2/3", 0.25], ["Te", "2d", "2/3", "1/3", 0.25], ["O", "12i", 0.0089, 0.3587, 0.6347]], "relaxed_in": "r²SCAN+U (U = 1.7 eV on Mn)", "starting_structure": "a calculated one from the Alexandria database"}, "values": {"refractive_index_at_long_wavelengths": 2.46, "electronic_permittivity": 6.05, "refractive_index_at_589_nm": 2.79, "refractive_index_at_589_nm_by_polarisation": {"across c": 2.89, "along c": 2.58}, "birefringence_at_long_wavelengths": 0.247, "birefringence_at_589_nm": 0.31, "abbe_number": null, "onset_of_direct_absorption_at_1_per_μm_eV": 2.49, "onset_above_band_gap_eV": 0.03, "onset_of_direct_absorption_at_10_per_μm_eV": 2.6, "direct_absorption_at_589_nm_per_μm": 0, "efficiency_of_an_ideal_solar_cell_0.5_μm_thick_by_direct_absorption_percent": 12.6}, "ground_state": {"method": "r²SCAN+U", "program": "dft", "energy_above_hull_meV_per_atom": 0, "magnetic_order": "antiferromagnetic"}, "notes_on_the_results": {"notes": ["Every transition is moved up by 0.92 eV, which makes the least direct gap 2.47 eV, as in HSE06. The band gap in HSE06 is 2.45 eV, and without phonons nothing is absorbed between the two.", "The transition across r²SCAN+U's least direct gap is weak: its Kane energy 2|p|²/m is 0.14 eV, as a mean over polarisations (0.20 across c and 0.03 along c). The first transition at that point whose mean Kane energy is 1 eV or more lies 2.19 eV higher.", "The polarisations' onsets lie close together: their spread, from where one reaches 1 per μm to where all do, is 0.05 eV.", "Up to 9 eV, the mean ε₂, smoothed, has peaks of 8.1 at 2.9 eV, 5.4 at 4.8 eV and 7.8 at 6.0 eV.", "The mean index rises by 0.7592 from 656 to 486 nm, for an Abbe number of 2.4, which doesn't count, since the crystal absorbs at or near those wavelengths.", "Sunlight (AM1.5G) offers 6.8 mA/cm² above the band gap of 2.45 eV, of which a film 500 nm thick on a mirror, with no reflection at its front, absorbs 6.4. With only the radiative loss of a perfect absorber with that gap, a film's efficiency would be 12.6%.", "The order of its spins splits polarisations that the given structure makes alike, so the spread of the onsets is unsure, and the birefringence may owe something to that order.", "The remaining notes are on the crystal's structure and ground state.", "A non-collinear magnetic order, of which none was calculated, is likely to be lower."]}, "run_times": {"this_property": ["HSE06 single point with band energies (72 atoms, 6 k-points, bands at 3 k-points, spin-polarised): 2.2 min on 32 vCPUs (AMD EPYC).", "r²SCAN+U single point with independent-particle optics (72 atoms, 64 k-points, 271 empty bands, spin-polarised): 3.4 h on 32 vCPUs (AMD EPYC).", "r²SCAN+U single point with independent-particle optics (72 atoms, 64 k-points, 1 k-point for the optics, 177 empty bands, spin-polarised): 8.6 min on 16 vCPUs (AMD EPYC).", "Together these used 112 vCPU-hours."]}}